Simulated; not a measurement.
{"material": "amorphous Sb₃₅As₁₇Te₄₈", "family": "infrared chalcogenide glasses", "design": {"base": "Te", "second": "As", "second_percent": 17, "third": "Sb", "third_percent": 35, "fourth": null, "fourth_percent": 0}, "nominal_atomic_percent": {"As": 17.0, "Sb": 35.0, "Te": 48.0}, "method": "One cell of this glass, which learned potentials quenched from the melt and DFT then relaxed. One cell's values scatter about the glass's. The melts were cooled under a load, which was chosen to bring six trial glasses near their measured densities. So fast a quench leaves more disorder than a real glass has, and the composition may really crystallise or unmix. VASP then calculated the cells in r²SCAN+rVV10 at one k-point, without spin. A cell counts as relaxed if no force is over 0.15 eV/Å. A learned potential proposes how the ions follow a strain or a field, and directions in which it slides are pinned. That can leave one cell's modulus a fifth too high. The moduli are Voigt's averages, an upper bound. Neighbours are counted within 0.4 Å of the sum of their covalent radii but not across four-membered rings, and their means are over the atoms. The mean bond length averages each kind of bond's median. The formation energy is from the elements' crystals and molecules, whose runs had their own cutoff and k-meshes, with no correction. The electrons' responses are plain r²SCAN's. The spectrum is of independent electrons on a finer mesh, with the empty bands raised by HSE06's shift. Tauc's line is fitted where α is 100,000 to 400,000 per cm. The index is at 1550 nm, from that spectrum alone. The index leaves out the defects' absorption, below the Tauc gap or under 0.25 eV in r²SCAN. A nearly gapless cell's index can be a fifth from the others'.", "check_against_measurements": {"summary": "Against measurements on chalcogenide films and glasses, this method's mean error, and its root-mean-square error in a change, were: density 3% low and 4% (32 cases, and 1 with no value); Young's modulus 14% low and 20% (32 cases); index 7% high and 11% (18 cases); dielectric constant κ 4% high and 24% (8 cases, and 2 with no value); Tauc gap 22% low and 29% (27 cases). Over amorphous materials of all sorts, they were 1% high and 2% for 50 bond lengths, and 1% high and 13% for 53 coordination numbers. Between like materials the Tauc gap did no better than predicting no change. There were too few cases to judge dielectric constant κ. No formation energy or thermal conductivity was compared.", "properties": {"density": {"bar": "met", "least_change_taken_as_resolved": "10%"}, "Young's modulus": {"bar": "missed, with an error in a change of 20%, against a bar of 13% and 44% for predicting no change", "least_change_taken_as_resolved": "22%"}, "refractive index": {"bar": "missed, with an error in a change of 11%, against a bar of 3.5% and 22% for predicting no change", "least_change_taken_as_resolved": "13%"}, "mean bond length": {"bar": "missed, with an error in a change of 2.7% among films, against a bar of 2% and 22% for predicting no change", "least_change_taken_as_resolved": "4%"}, "mean coordination number": {"bar": "missed, with an error in a change of 13% (15% among films), against a bar of 10% and 69% for predicting no change", "least_change_taken_as_resolved": "17%"}}, "failed": {"Tauc gap, between like materials": "an error in a change of 29%, against a bar of 9% and 24% for predicting no change"}}, "atoms_in_the_cell": {"As": 17, "Sb": 35, "Te": 48}, "density_g_per_cm3": 5.739, "youngs_modulus_gpa": 21.259, "mean_coordination": 2.76, "mean_bond_length_angstrom": 2.817, "formation_energy_ev_per_atom": 0.043, "bulk_modulus_gpa": 19.693, "shear_modulus_gpa": 8.052, "failures": [], "structure_from_the_learned_potential": {"cubic_cell_side_angstrom": 14.767, "positions_angstrom": {"As": [[2.113, 0.97, 5.242], [10.899, 14.161, 5.052], [12.64, 7.15, 7.528], [9.894, 1.137, 14.586], [8.488, 4.618, 13.299], [8.182, 5.006, 7.914], [8.249, 2.953, 0.337], [9.242, 7.138, 5.526], [10.039, 1.827, 12.254], [5.735, 7.921, 3.986], [2.433, 3.447, 5.325], [8.107, 7.557, 3.411], [6.18, 9.754, 5.539], [8.839, 4.674, 5.573], [12.31, 8.568, 9.512], [14.546, 0.434, 5.951], [11.981, 3.171, 12.707]], "Sb": [[8.496, 2.997, 9.668], [0.151, 12.495, 5.659], [12.968, 2.373, 0.408], [13.615, 8.991, 5.911], [7.606, 10.573, 1.191], [14.669, 9.123, 12.09], [7.924, 9.68, 12.425], [10.855, 11.689, 14.723], [0.416, 4.908, 4.24], [14.312, 9.563, 2.178], [3.087, 2.385, 1.524], [9.061, 0.396, 6.681], [12.489, 12.668, 7.462], [10.994, 5.51, 13.607], [14.62, 6.47, 0.607], [0.264, 13.548, 1.668], [0.298, 6.363, 8.275], [7.02, 6.276, 0.107], [6.239, 1.793, 13.786], [13.229, 3.282, 10.252], [11.154, 1.761, 3.72], [6.222, 6.896, 10.328], [3.956, 10.472, 11.598], [7.236, 7.891, 7.202], [8.551, 13.197, 11.188], [3.67, 9.676, 6.553], [2.442, 3.395, 8.435], [0.205, 11.978, 12.712], [5.458, 0.826, 4.399], [8.898, 13.514, 3.268], [3.745, 14.413, 12.851], [2.896, 0.637, 7.791], [1.96, 5.112, 12.051], [11.144, 14.507, 11.004], [5.907, 13.334, 8.25]], "Te": [[14.537, 3.602, 7.394], [9.95, 9.296, 8.66], [0.552, 3.841, 14.538], [12.671, 7.666, 3.641], [5.377, 7.985, 12.795], [2.953, 12.227, 7.391], [11.006, 1.287, 8.585], [8.236, 13.887, 14.127], [6.246, 0.179, 10.577], [12.682, 13.805, 14.469], [3.213, 6.591, 9.769], [2.3, 12.887, 10.868], [7.81, 5.082, 2.586], [2.347, 10.012, 4.009], [9.037, 8.364, 0.025], [12.662, 9.404, 14.646], [5.973, 10.541, 9.634], [13.719, 10.84, 9.286], [11.625, 4.641, 1.492], [8.731, 12.708, 8.049], [14.757, 14.645, 8.605], [10.682, 10.978, 12.008], [5.067, 0.325, 1.181], [1.796, 7.899, 13.78], [5.895, 4.123, 10.844], [1.613, 8.945, 9.609], [13.084, 11.882, 3.367], [11.328, 3.743, 5.763], [5.204, 9.285, 1.803], [4.399, 3.954, 14.323], [2.565, 12.781, 3.657], [9.062, 7.498, 11.045], [13.983, 1.661, 3.231], [9.25, 10.532, 3.428], [1.573, 11.413, 0.329], [1.637, 6.967, 5.776], [14.051, 5.829, 11.246], [2.074, 6.226, 2.309], [7.964, 1.724, 3.534], [11.101, 10.448, 6.232], [5.709, 1.49, 7.18], [1.319, 0.491, 14.21], [6.52, 12.932, 4.627], [5.142, 12.056, 13.662], [1.608, 2.419, 11.0], [5.766, 5.465, 6.81], [4.471, 3.824, 3.723], [10.759, 4.884, 9.701]]}}, "structure_relaxed_by_dft": {"cubic_cell_side_angstrom": 14.998, "positions_angstrom": {"As": [[2.158, 0.981, 5.389], [11.212, 14.469, 5.167], [12.791, 7.21, 7.667], [9.915, 1.217, 14.718], [8.618, 4.784, 13.532], [8.175, 5.108, 7.975], [8.269, 3.046, 0.294], [9.373, 7.251, 5.598], [10.055, 1.968, 12.407], [5.858, 8.141, 4.045], [2.602, 3.461, 5.526], [8.262, 7.812, 3.484], [6.329, 9.909, 5.695], [8.965, 4.763, 5.663], [12.374, 8.632, 9.632], [14.823, 0.373, 6.034], [12.089, 3.191, 12.956]], "Sb": [[8.531, 3.074, 9.701], [0.335, 12.714, 5.699], [13.211, 2.375, 0.468], [13.835, 8.986, 5.999], [7.816, 10.85, 1.192], [14.742, 9.221, 12.412], [7.979, 9.898, 12.574], [10.992, 11.791, 14.869], [0.559, 4.941, 4.477], [14.515, 9.67, 2.27], [3.265, 2.582, 1.556], [9.283, 0.483, 6.704], [12.757, 12.71, 7.464], [11.167, 5.554, 13.849], [14.931, 6.418, 0.747], [0.193, 13.768, 1.692], [0.261, 6.497, 8.474], [7.183, 6.467, 0.145], [6.249, 2.06, 13.85], [13.157, 3.456, 10.478], [11.407, 1.873, 3.884], [6.206, 7.001, 10.393], [3.955, 10.549, 11.826], [7.368, 8.013, 7.287], [8.707, 13.394, 11.365], [3.802, 9.819, 6.698], [2.547, 3.403, 8.678], [14.956, 12.097, 12.969], [5.691, 0.525, 4.301], [9.452, 13.899, 3.136], [3.657, 14.487, 13.068], [2.935, 0.608, 7.94], [1.835, 5.227, 12.217], [11.24, 14.873, 11.241], [6.037, 13.411, 8.397]], "Te": [[14.917, 3.668, 7.576], [10.026, 9.429, 8.752], [0.516, 3.845, 14.661], [12.851, 7.708, 3.711], [5.496, 8.134, 12.921], [3.033, 12.435, 7.52], [11.228, 1.297, 8.782], [8.402, 14.099, 14.245], [6.175, 0.019, 10.704], [12.77, 14.022, 14.918], [3.17, 6.727, 10.018], [2.095, 12.935, 11.176], [8.146, 5.366, 2.564], [2.431, 10.128, 4.142], [9.153, 8.599, 14.976], [12.811, 9.477, 14.957], [6.104, 10.675, 9.95], [13.83, 10.865, 9.45], [11.822, 4.634, 1.499], [8.861, 12.969, 8.066], [0.12, 14.859, 8.623], [10.814, 11.224, 12.075], [5.212, 0.498, 1.006], [1.702, 8.004, 14.071], [6.099, 4.206, 11.029], [1.426, 9.124, 9.78], [13.399, 12.005, 3.474], [11.462, 3.865, 5.943], [5.407, 9.641, 1.93], [4.496, 4.194, 14.547], [2.659, 12.868, 3.639], [9.1, 7.743, 11.16], [14.196, 1.879, 3.302], [9.895, 10.914, 3.114], [1.376, 11.589, 0.328], [1.594, 7.161, 5.947], [14.148, 6.001, 11.426], [2.218, 5.994, 2.36], [8.131, 1.764, 3.762], [11.318, 10.554, 6.301], [5.848, 1.151, 7.11], [1.393, 0.478, 14.522], [7.061, 12.984, 4.245], [5.044, 12.141, 13.934], [1.65, 2.503, 11.212], [5.78, 5.63, 6.944], [4.649, 3.676, 3.893], [10.732, 4.969, 9.937]]}}, "run_times": ["melt and quench on a learned NEP in LAMMPS, and an anneal on PET-MAD-S 1.6, 6 runs (100 atoms): 1,143 to 1,389 s each on 4 vCPUs (AMD EPYC).", "r²SCAN+rVV10 relaxation in VASP, 6 runs (100 atoms): 602 to 2,817 s each on 16 vCPUs (AMD EPYC).", "r²SCAN response to a field in VASP, with no result, 2 runs: 127 to 162 s each on 16 vCPUs (AMD EPYC, Intel Xeon).", "r²SCAN+rVV10 elastic constants in VASP, 6 runs (100 atoms): 1,146 to 1,497 s each on 16 vCPUs (AMD EPYC).", "HSE06 levels in VASP, 4 runs (100 atoms): 198 to 243 s each on 16 vCPUs (AMD EPYC).", "r²SCAN optical spectrum in VASP, 4 runs (100 atoms): 750 to 806 s each on 16 vCPUs (AMD EPYC).", "r²SCAN response to a field in VASP, 2 runs (100 atoms): 3,206 to 4,928 s each on 16 vCPUs (AMD EPYC).", "r²SCAN+rVV10 force constants in VASP, 2 runs (100 atoms): 549 to 992 s each on 16 vCPUs (AMD EPYC)."]}